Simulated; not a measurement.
{"formula": "MgRhZn4", "space_group": "F-43m", "property": "optical response and colour of a metal", "method": {"name": "r²SCAN", "program": "dft", "known_error": "In our tests on 21 metals, its reflectance near 633 nm missed the measured one by 4 percentage points in the median, but by 19 to 28 in copper, TiN and AuAl₂, and in an earlier test by 38 in VN."}, "notes": ["The spectrum is that of independent particles, without local fields or spin–orbit coupling. The free electrons' damping isn't calculated, but taken as 0.1 eV. The transitions between bands are smeared by 0.1 eV, and their lifetimes, which would smooth peaks and dips, are left out.", "A reflectance is a flat surface's at normal incidence, and the colour is that of its mirror reflection in daylight. They and ε are means over polarisations. The film is free-standing and has that mean ε, and the sunlight is AM1.5G. The sphere is far smaller than the wavelength, and a value for a range is a mean over photon energy. The dip is the lowest clear local minimum from 390 to 750 nm, and its place is only rough.", "The lowest plasmon is taken as the first energy at which ε₁ rises through zero with an ε₂ under 2, or under 5 if that zero is sharp. The strongest peak of energy loss can lie far higher. Over 8 eV ε₁ often grazes zero, so the plasmon can be many eV wide, and another zero could have counted. Its energy hasn't been tested against measurement."], "values": {"unscreened_plasma_energy_of_free_electrons_eV": 4.97, "lowest_plasmon_eV": 14.18, "interband_onset_eV": null, "reflectance_percent": {"450 nm": 53, "550 nm": 54, "633 nm": 41, "650 nm": 40}, "permittivity_at_633_nm": {"ε1": 11, "ε2": 13}, "dip_in_reflectance": {"wavelength_nm": 660, "reflectance_percent": 40}, "interband_ε2": {"0.5 eV": 25, "0.75 eV": 44, "1 eV": 20, "1.25 eV": 12, "1.5 eV": 13, "2 eV": 13, "3 eV": 18, "5 eV": 9.0}, "colour_CIELAB": {"L*": 77, "a*": -9, "b*": -3, "C*": 9}, "sunlight_absorbed_by_an_opaque_piece_percent": 45, "daylight_through_a_10_nm_film_percent": 19, "absorption_of_a_small_sphere_in_water_um2_per_um3": {"400 to 700 nm": 11, "700 to 1350 nm": 7.7}, "mean_interband_ε2_from_800_to_2500_nm": 24}, "structure": {"cell": {"a": 6.982}, "sites": [["Mg", "4a", 0, 0, 0], ["Rh", "4c", 0.25, 0.25, 0.25], ["Zn", "16e", 0.6245, 0.6245, 0.6245]], "relaxed_in": "r²SCAN", "starting_structure": "a calculated one from the Alexandria database"}, "ground_state": {"method": "r²SCAN", "program": "dft", "energy_above_hull_meV_per_atom": 66, "magnetic_order": "none"}, "notes_on_the_results": {"notes": ["The mean ε₁ first rises through zero at 1.35 eV, but with an ε₂ of 14 that is too damped to count as a plasmon. The lowest zero that is sharp, or has little loss, is the plasmon at 14.18 eV.", "Up to 8 eV, the mean ε₂ of the transitions between bands has local peaks of 44 at 0.8 eV and 29 at 2.4 eV. It is already over 1 at 0.3 eV, the lowest energy that is looked at, so no onset is given. A clear window, in which it stays under 1 just above the plasmon, is looked for only where the plasmon lies under 5 eV.", "Between 0.5 and 5 eV, a small sphere of it in water absorbs with its most prominent peak at 1.36 eV, where its cross-section for each volume is 10 μm² per μm³ and ε is 0.19 + 14i. By 5 eV that cross-section has risen further, to 59. The sphere's plasmon needs ε₁ near −3.5 and a small ε₂."]}, "run_times": {"this_property": ["r²SCAN single point with independent-particle optics (6 atoms, 9×9×9 k-mesh, 70 bands, k·p interpolation between the k-points): 42 s on 4 vCPUs (Intel Xeon)."]}}